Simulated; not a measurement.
{"formula": "In3GaO6", "space_group": "Ia-3", "property": "doping limits", "method": {"name": "r²SCAN supercells of the charged native defects, at one k-point, corrected for their size, and set against HSE06's band edges", "program": "VASP 6.6.1, with our DFT code for the band edges and the permittivity, and pydefect 0.10.1 for the correction", "known_error": "Where two crystals' limits differed by 0.75 eV or more, the one with the lower value had reached the higher measured carrier density in 26 of 26 p-type pairs, mostly against three oxides, and 36 of 47 n-type ones, and in wide gaps the limits can be too hopeful by 0.7 eV or more."}, "notes": ["The limits are from vacancies of In, Ga and O; interstitial In, Ga and O; the antisites O on Ga, O on In, Ga on O, In on O, Ga on In and In on Ga. Net charges are in brackets, with any spin. With its electrons paired, each is taken at its usual charges, or, if it has none, at growing charges of both signs, up to one that is too great for it, and beyond 4 only as far as its ions' full charges lead. Unpaired electrons are tried where one of those states has a level for them. A listed state needn't be the defect's stable one anywhere in the gap, and at a high charge may include carriers that the host traps beside it. The supercell has 80 atoms, and its images lie 9.9 Å apart. There, at one mean-value k-point, away from Γ, VASP relaxed 73 defect structures with PBEsol, and then, with r²SCAN, each defect's best at each charge that it held. A relaxation stops, often at its first step in the second functional, once it is predicted to gain under 4 meV more in the first or 8 meV in the second, and that gain is counted. One that runs out of steps may have up to 50 meV left. The size correction (after Kumagai and Oba) uses a static permittivity of 11.2.", "A limit is the Fermi level at which the first of these native defects costs nothing, and says nothing of whether a dopant dissolves or is shallow.", "The remaining notes are on the crystal's structure and ground state.", "The gap of an oxide of Zn, Cd, In or tetravalent Sn in r²SCAN is often half the real one."], "caution": "Some of these results are doubtful; see the notes after them.", "values": {"host_band_gap_eV": 2.75, "p_type_limit_above_valence_band_eV": 0.99, "n_type_limit_below_conduction_band_eV": -1.64, "growth_for_these_limits": "the best for each doping"}, "structure": {"cell": {"a": 9.935}, "sites": [["In", "24d", 0.2864, 0, 0.25], ["Ga", "8a", 0, 0, 0], ["O", "48e", 0.0868, 0.1331, 0.6291]], "relaxed_in": "r²SCAN", "starting_structure": "an ordered model of a disordered alloy, made by putting other elements into a structure from the Materials Project or the Crystallography Open Database and relaxing it with the learned potential PET-OMat"}, "ground_state": {"method": "r²SCAN", "program": "our DFT code", "energy_above_hull_meV_per_atom": 39, "magnetic_order": "none"}, "notes_on_the_results": {"notes": ["Aligned by the mean electrostatic potential, HSE06's valence-band top lies 0.74 eV below r²SCAN's, and its conduction-band bottom 0.23 eV above r²SCAN's, whose gap is 1.78 eV with the supercell's settings. The chemical potentials are bounded by the crystal's competing phases, calculated in our DFT code with r²SCAN at 0 K, and by O₂ at 1000 K and 1 bar, with free energies from CODATA and the NIST-JANAF tables. Any lower form of its own formula is ignored. These energies put the crystal 39 meV per atom above its competing phases of other formulas, so it is taken as level with them, which narrows the chemical potentials' range or fixes them.", "p-type limit: 0.99 eV, counted from the valence-band top into the gap. With the Fermi level there, the O vacancy (2+) costs nothing. This is with chemical potentials, counted from the elements at 0 K, of −2.98 eV for In, −3.58 eV for Ga and −1.10 eV for O, in equilibrium with O₂ gas at 1000 K and 1 bar, solid In₂O₃ from the Materials Project and solid InGaO₃ from the Materials Project.", "In that growth, with the Fermi level at the valence-band top, the formation energies, in the order in which the donors would pin it, are −1.98 eV for the O vacancy (2+), −1.40 eV for interstitial Ga (3+), −2.06 eV for Ga on O (5+), −0.30 eV for Ga on O (4+, spin 1/2), −0.04 eV for interstitial In (3+), 0.10 eV for In on O (5+), 0.48 eV for Ga on O (3+), 0.78 eV for In on O (4+, spin 1/2), 1.21 eV for In on O (3+), 0.45 eV for the O vacancy (+, spin 1/2), 1.69 eV for interstitial In (2+, spin 1/2), 4.48 eV for O on In (2+, spin 3/2), 4.53 eV for interstitial In (+), 5.24 eV for O on In (+, spin 1), 5.60 eV for interstitial Ga (+) and 6.93 eV for O on Ga (+). Around the O vacancy (2+), its nearest Ga (at first 2.03 Å away) moves about 0.3 Å outwards, and its 3 nearest In (at first 2.13 to 2.22 Å away) move about 0.2 Å outwards.", "n-type limit: −1.64 eV, counted from the conduction-band bottom into the gap, and so inside the band. Only with the Fermi level there would interstitial O (2−) cost nothing. This is with chemical potentials, counted from the elements at 0 K, of 0.00 eV for In, −0.60 eV for Ga and −3.08 eV for O, in equilibrium with elemental In, solid In₂O₃ from the Materials Project and solid InGaO₃ from the Materials Project.", "In that growth, with the Fermi level at the conduction-band bottom, the formation energies, in the order in which the acceptors would pin it, are 3.27 eV for interstitial O (2−), 5.51 eV for the Ga vacancy (3−), 6.00 eV for the In vacancy (3−), 10.51 eV for O on Ga (5−), 10.23 eV for O on Ga (4−, spin 1/2), 6.46 eV for the Ga vacancy (2−, spin 1/2), 6.74 eV for the In vacancy (2−, spin 1/2), 10.11 eV for O on Ga (3−), 10.36 eV for O on In (3−), 4.18 eV for interstitial O (−, spin 1/2), 10.03 eV for O on Ga (2−, spin 1/2), 10.24 eV for O on In (2−, spin 1/2), 10.15 eV for O on In (−) and 10.82 eV for O on Ga (−). Where a defect costs more at a greater charge, by these energies it never takes that charge with the Fermi level in the gap. Interstitial O (2−) has 6 In at 2.37 Å and 6 O at 2.55 Å.", "HSE06 often falls short in a gap this wide. DD-RSH-CAM, a hybrid whose exact exchange follows the crystal's screening in r²SCAN, puts the band edges 3.8 eV apart, by our DFT code and without spin–orbit coupling. In oxides that is often 0.5 eV or more too wide. With its edges in place of HSE06's, the same defects would give a p-type limit of 1.89 eV and an n-type limit of −1.46 eV. In our tests on four oxides and nitrides, published n-type limits lay within about 0.2 eV of DD-RSH-CAM's, and three p-type ones between the two hybrids'.", "O on Ga (3+), O on Ga (2+) and O on In (3+) are left out, since each doesn't hold that charge here, and takes electrons from the valence band or from distant atoms. Interstitial Ga (2+), Ga on O (+), In on O (+), O on In (5−), O on In (4−), Ga on O (−), Ga on In (2−), Ga on In (−), In on O (−), In on Ga (2−) and In on Ga (−) are left out, since each doesn't hold that charge here, and gives electrons to the conduction band or to distant atoms. Whether a defect holds a charge was tested only in PBEsol or r²SCAN, so a state that is left out might be held with the Fermi level between r²SCAN's band edge and HSE06's. The n-type limit lies beyond r²SCAN's own band edge, so such a state could pin the Fermi level sooner. A hole or an electron in a wide orbital that is made of a band's own states is taken to move with that band's edge from r²SCAN to HSE06. The formation energies above include that change, which is 0.23 eV for interstitial In (2+, spin 1/2). Far inside a band, a charge state that wasn't calculated can form first. So may one that the defect doesn't hold at the band's edge. Such a limit can therefore be too hopeful, by up to about 1 eV.", "The remaining notes are on the crystal's structure and ground state.", "Another structure of this formula, one from Alexandria in space group R-3, lies 19 meV per atom below the crystal."]}, "run_times": {"this_property": ["Our DFT code, r²SCAN single point (40 atoms, 3×3×3 k-mesh): 15 s on 4 vCPUs (Intel Xeon Platinum 8259CL).", "Our DFT code, HSE06 single point with band energies (40 atoms, 3×3×3 k-mesh, bands at 2 k-points): 2.5 min on 16 vCPUs (AMD EPYC).", "Our DFT code, r²SCAN single point with band energies (40 atoms, 32 k-points, bands at 4 k-points): 28 s on 4 vCPUs (AMD EPYC).", "Our DFT code, r²SCAN DFPT Γ-point phonons, permittivity and Born charges with their ground state (40 atoms, 32 k-points, 32-point k-mesh for the density and further k-points of its own for the field's response): 2.5 min on 16 vCPUs (AMD EPYC).", "pydefect, finite-size charge corrections, 106 runs: 1 to 4 s each on 4 vCPUs (AMD EPYC), summing to 4.1 min.", "Our DFT code, r²SCAN DFPT permittivity and Born charges with their ground state (40 atoms, 32 k-points, 32-point k-mesh for the density and further k-points of its own for the field's response): 74 s on 16 vCPUs (AMD EPYC).", "Our DFT code, RPA@r²SCAN dielectric matrix at one q-point with its ground state (40 atoms, 1 k-point, 2,045 empty bands, 150 eV screening cutoff): 52 s on 16 vCPUs (AMD EPYC).", "Our DFT code, DD-RSH-CAM single point (40 atoms, 3×3×3 k-mesh): 96 s on 16 vCPUs (AMD EPYC).", "Our DFT code, DD-RSH-CAM's screened stand-in single point with band energies (40 atoms, 3×3×3 k-mesh, bands at 2 k-points): 2.6 min on 16 vCPUs (AMD EPYC).", "Its runs, timed or not, include those on the perfect crystal, and any on an element, but not those behind its hull of competing phases."]}}